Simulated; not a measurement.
{"formula": "RbSc5S8", "space_group": "C2/m", "property": "orbital make-up of the electronic states", "method": {"name": "r²SCAN, with Löwdin's projections of the states", "program": "our DFT code", "known_error": "In our tests on 61 crystals, our DFT code and VASP agreed within 0.05 eV on a centre and 1 point on a share nine times in ten, but another choice of orbitals often changes a share by 10 to 60% of itself, and typically moves a centre by 0.1 eV, or by 0.3 for an early metal's d and 0.7 for a metal's p."}, "notes": ["Our DFT code projects the states on free atoms' orbitals, made orthogonal by Löwdin's method, and our own script averages over energy, so counts and shares are approximate.", "A shell's centre is the mean energy of the middle 80% of its filled states, over all its element's atoms, and its marks are the means around their 10% and 90% points. Its count includes its share of the bonds, so a formally empty shell has one too.", "Energies are from the valence-band top, and states are counted down to −17 eV. A shell may have gaps between its marks, so its centre is a mean and needn't be a level. Weight in a distant band can pull a mark far out, and the centre too.", "The shares of the highest filled and the lowest empty state are means over any states that are degenerate with them. Those within 0.3 eV can differ, since a flatter band nearby can outweigh that state.", "The rest of the states lies in shells that aren't named, such as most elements' outer s, or in no orbital, as between the atoms. Most metals' empty p shells aren't projected on, so their neighbours' counts and shares take in part of that weight.", "The d shell of Sc is wide enough to take in part of the neighbours' states, so its weight in the filled states can be too high.", "These states are calculated without spin–orbit coupling, which would split Rb 4p.", "The remaining notes are on the crystal's structure and ground state.", "The gap in r²SCAN is typically 20 to 30% too narrow, by our tests."], "values": {"filled_shells": {"Rb 4p": {"electrons_per_atom": 6.0, "centre_eV": -10.47, "lower_mark_eV": -10.9, "upper_mark_eV": -10.4}, "Sc 3d": {"electrons_per_atom": 1.6, "centre_eV": null, "lower_mark_eV": null, "upper_mark_eV": -1.1}, "S 3p": {"electrons_per_atom": 4.8, "centre_eV": -2.0, "lower_mark_eV": -3.5, "upper_mark_eV": -0.8}}, "shares_within_0.3_eV_of_the_valence_band_top_percent": {"S 3p": 93, "Sc 3d": 5, "the rest": 2}, "shares_within_0.3_eV_of_the_conduction_band_bottom_percent": {"Sc 3d": 84, "S 3p": 8, "the rest": 8}, "shares_of_the_highest_filled_state_percent": {"S 3p": 98, "Sc 3d": 1, "the rest": 1}, "shares_of_the_lowest_empty_state_percent": {"Sc 3d": 86, "S 3p": 6, "the rest": 8}}, "structure": {"cell": {"a": 19.138, "b": 3.737, "c": 9.231, "beta": 104.64}, "sites": [["Rb", "2a", 0, 0, 0], ["Sc", "2d", 0, 0.5, 0.5], ["Sc", "4i", 0.1563, 0, 0.4604], ["Sc", "4i", 0.2043, 0, 0.8417], ["S", "4i", 0.078, 0, 0.6495], ["S", "4i", 0.2668, 0, 0.3487], ["S", "4i", 0.3309, 0, 0.0096], ["S", "4i", 0.4168, 0, 0.6824]], "relaxed_in": "r²SCAN", "starting_structure": "a calculated one from the Alexandria database"}, "ground_state": {"method": "r²SCAN", "program": "our DFT code", "energy_above_hull_meV_per_atom": 3, "magnetic_order": "none"}, "notes_on_the_results": {"notes": ["Part of Sc 3d lies far down, among the s bands, which pull its lower mark down to −9.0 eV, and can pull its centre too, which comes out at −2.55 eV, so neither is given as a value.", "The highest energy at which Rb 4p holds most of the states is −10.27 eV, and the next band begins 6.00 eV above that."]}, "run_times": {"this_property": ["Our DFT code, r²SCAN single point with density of states (14 atoms, 147 k-points, 1,575-point k-mesh for the density of states): 1.9 min on 16 vCPUs (Intel Xeon)."]}}